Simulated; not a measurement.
{"formula": "CaAg3Ga2", "space_group": "P6/mmm", "property": "plasma frequency and Fermi velocity", "method": {"name": "r²SCAN", "program": "The DFT code and BoltzTraP2 26.3.1", "known_error": "In our tests on 28 metals, its plasma frequencies missed the measured ones by 13% in the median and were mostly too high, most of all in the magnets Fe and FeSn, at 1.7 and 2.6 times the measured."}, "notes": ["BoltzTraP2 interpolated the bands from 330 irreducible k-points. The sums over the Fermi surface are at 300 K, without spin–orbit coupling. The plasma frequency is Drude's, unscreened. All electrons are taken to have one mean free path λ, which isn't calculated. Correlations that make electrons heavier are left out."], "structure": {"cell": {"a": 5.661, "c": 4.286}, "sites": [["Ca", "1a", 0, 0, 0], ["Ag", "3g", 0.5, 0, 0.5], ["Ga", "2c", "1/3", "2/3", 0]], "relaxed_in": "r²SCAN", "starting_structure": "a calculated one from the Alexandria database"}, "values": {"plasma_frequency_eV": 5.46, "rms_fermi_velocity_1e5_m_per_s": 7.72, "resistivity_times_mean_free_path_1e-16_ohm_m2": 14.0, "lowest_plasma_frequency_eV": 4.59, "highest_plasma_frequency_eV": 6.89, "resistivity_times_mean_free_path_along_best_axis_1e-16_ohm_m2": 10.3, "resistivity_times_mean_free_path_along_worst_axis_1e-16_ohm_m2": 17.0}, "ground_state": {"method": "r²SCAN", "program": "dft", "energy_above_hull_meV_per_atom": 73, "magnetic_order": "none"}, "notes_on_the_results": {"notes": ["The plasma frequency is 4.59 eV in the ab plane and 6.89 along c, with a root mean square of 5.46. On their own k-mesh, these sums have 0.38 states per eV and atom at the Fermi level.", "The resistivity times λ is 17.0 × 10⁻¹⁶ Ω m² in the ab plane and 10.3 along c, with a harmonic mean of 14.0."]}, "run_times": {"this_property": ["r²SCAN single point with band energies, 2 runs (6 atoms, 441 k-points): 10 s (bands at 60 k-points) and 18 s (bands at 152 k-points) on 4 vCPUs.", "r²SCAN single point with band energies, 3 runs (6 atoms, 441 k-points): from 7 s (bands at 330 k-points) to 10 s (bands at 320 k-points) on 16 vCPUs (AMD EPYC), summing to 26 s.", "BoltzTraP2, band interpolation and Boltzmann transport, 3 runs (6 atoms, 5 bands): from 13 s (60 irreducible k-points) to 14 s (330 irreducible k-points) on 4 vCPUs (AMD EPYC), summing to 40 s.", "Together these used 11 vCPU-minutes."]}}